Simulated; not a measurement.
{"formula": "CrCo2Rh", "space_group": "I-4m2", "property": "plasma frequency and Fermi velocity", "method": {"name": "r²SCAN", "program": "The DFT code and BoltzTraP2 26.3.1", "known_error": "In our tests on 28 metals, its plasma frequencies missed the measured ones by 13% in the median and were mostly too high, most of all in the magnets Fe and FeSn, at 1.7 and 2.6 times the measured."}, "notes": ["BoltzTraP2 interpolated the bands from 380 irreducible k-points. The sums over the Fermi surface are at 300 K, without spin–orbit coupling. The plasma frequency is Drude's, unscreened. All electrons are taken to have one mean free path λ, which isn't calculated. Correlations that make electrons heavier are left out.", "These are the figures of the magnetic order that is given, and can change much with that order.", "The remaining notes are on the crystal's structure and ground state.", "r²SCAN puts the magnetic metals Cr, Fe and Co too low in energy beside many of their compounds, so one that has been made can seem unstable, most of all where that element is among its competing phases.", "r²SCAN can give a metal moments that are too large, or that the real one lacks, and can choose the wrong order."], "values": {"plasma_frequency_eV": 4.92, "rms_fermi_velocity_1e5_m_per_s": 4.0, "resistivity_times_mean_free_path_1e-16_ohm_m2": 8.8, "lowest_plasma_frequency_eV": 4.58, "highest_plasma_frequency_eV": 5.55, "resistivity_times_mean_free_path_along_best_axis_1e-16_ohm_m2": 7.22, "resistivity_times_mean_free_path_along_worst_axis_1e-16_ohm_m2": 9.89, "spin_polarisation_of_current_percent": -16}, "structure": {"cell": {"a": 3.694, "c": 7.178}, "sites": [["Cr", "2a", 0, 0, 0], ["Co", "2b", 0, 0, 0.5], ["Co", "2c", 0, 0.5, 0.25], ["Rh", "2d", 0, 0.5, 0.75]], "relaxed_in": "r²SCAN", "starting_structure": "a calculated one from the Alexandria database"}, "ground_state": {"method": "r²SCAN", "program": "dft", "energy_above_hull_meV_per_atom": 124, "magnetic_order": "ferrimagnetic"}, "notes_on_the_results": {"notes": ["The plasma frequency is 4.58 eV in the ab plane and 5.55 along c, with a root mean square of 4.92.", "The resistivity times λ is 9.89 × 10⁻¹⁶ Ω m² in the ab plane and 7.22 along c, with a harmonic mean of 8.80.", "The mean plasma frequency is 3.20 eV for the majority spin and 3.74 eV for the minority spin, which add in squares. In these sums the two spins have 0.16 and 0.55 states per eV and atom, with root-mean-square velocities of 5.48 and 3.45 × 10⁵ m/s. With one relaxation time, the current's spin polarisation is 16%, in favour of the minority spin."]}, "run_times": {"this_property": ["r²SCAN single point with band energies, 3 runs (4 atoms, 4,500 k-points, spin-polarised): from 16 s (bands at 153 k-points) to 29 s (bands at 380 k-points) on 16 vCPUs (AMD EPYC), summing to 66 s.", "BoltzTraP2, band interpolation and Boltzmann transport, 2 runs (4 atoms, 11 bands): 16 s (153 irreducible k-points) and 17 s (380 irreducible k-points) on 4 vCPUs (AMD EPYC).", "Together these used 20 vCPU-minutes."]}}